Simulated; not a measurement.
{"series": "Loss of OH from Sn(OH)ₙF₄₋ₙ as a radical, in the gas", "what_changes": "the number of OH ligands, n", "about": "These values are gathered from the members' own records, and the series may have further members that aren't given here. A pair of members is compared in the methods that have both. The methods disagree on it if two put it in opposite orders, each by more than any stated margin, and it's otherwise too close to tell if one is within that margin. Signs are counted likewise. A percentage is null where the mean size is within the margin. Agreement between methods doesn't show that they're right.", "quantities": [{"quantity": "the reaction's enthalpy at 298 K, in kJ/mol", "methods_and_checks": ["Single points, in Gaussian bases, on PBE0-D3(BJ) structures, with shared vibrational and spin–orbit terms. CCSD(T) is in a triple-zeta basis, with MP2's correction to quadruple zeta. A member may never have been made. The check that follows covers only the members that are marked as within it. On 36 measured main-group bond enthalpies (nearly all to H, halogens or alkyls, and none of them to Ga or In), ωB97M-V is off by a mean of 10 kJ/mol (3.1%), and passes the marks that were set beforehand."], "members": [{"member": "SnF3(OH)", "ωB97M-V": 354.8, "PBE0-D3(BJ)": 343.1, "r²SCAN-D4": 341.5, "ωB97M(2)": 363.4, "CCSD(T)": 365.7}, {"member": "SnF2(OH)2", "ωB97M-V": 360.2, "PBE0-D3(BJ)": 347.5, "r²SCAN-D4": 344.8, "ωB97M(2)": 368.9, "CCSD(T)": 370.5}, {"member": "SnF(OH)3", "ωB97M-V": 362.7, "PBE0-D3(BJ)": 349.0, "r²SCAN-D4": 345.4, "ωB97M(2)": 371.3, "CCSD(T)": 372.6}, {"member": "Sn(OH)4", "ωB97M-V": 368.4, "PBE0-D3(BJ)": 354.4, "r²SCAN-D4": 350.7, "ωB97M(2)": 377.0, "CCSD(T)": 377.7}], "agreement": {"margin": 4.0, "all methods": {"on_each_member's_sign": {"agree": 4, "disagree": 0}, "on_each_pair's_order": {"agree": 3, "disagree": 0, "too_close_to_tell": 3}}, "PBE0-D3(BJ) against ωB97M-V": {"on_each_member's_sign": {"agree": 4, "disagree": 0}, "on_each_pair's_order": {"agree": 5, "disagree": 0, "too_close_to_tell": 1}, "mean_difference": -13.0, "mean_absolute_difference_as_percent_of_the_mean_size": 3.6, "mean_absolute_difference_in_changes_between_members_as_percent_of_their_mean_size": 18.2}, "r²SCAN-D4 against ωB97M-V": {"on_each_member's_sign": {"agree": 4, "disagree": 0}, "on_each_pair's_order": {"agree": 3, "disagree": 0, "too_close_to_tell": 3}, "mean_difference": -15.9, "mean_absolute_difference_as_percent_of_the_mean_size": 4.4, "mean_absolute_difference_in_changes_between_members_as_percent_of_their_mean_size": 34.9}, "ωB97M(2) against ωB97M-V": {"on_each_member's_sign": {"agree": 4, "disagree": 0}, "on_each_pair's_order": {"agree": 5, "disagree": 0, "too_close_to_tell": 1}, "mean_difference": 8.62, "mean_absolute_difference_as_percent_of_the_mean_size": 2.4, "mean_absolute_difference_in_changes_between_members_as_percent_of_their_mean_size": 0.7}, "CCSD(T) against ωB97M-V": {"on_each_member's_sign": {"agree": 4, "disagree": 0}, "on_each_pair's_order": {"agree": 5, "disagree": 0, "too_close_to_tell": 1}, "mean_difference": 10.1, "mean_absolute_difference_as_percent_of_the_mean_size": 2.8, "mean_absolute_difference_in_changes_between_members_as_percent_of_their_mean_size": 12.0}}}, {"quantity": "the length of the bond that breaks, in Å", "methods_and_checks": ["Relaxed in PBE0-D3(BJ), in the DFT code. On 33 measured gas-phase bond lengths, PBE0-D3(BJ) is off by a mean of 0.009 Å (0.5%), and passes the marks that were set beforehand."], "members": [{"member": "SnF3(OH)", "PBE0-D3(BJ)": 1.922}, {"member": "SnF2(OH)2", "PBE0-D3(BJ)": 1.924}, {"member": "SnF(OH)3", "PBE0-D3(BJ)": 1.937}, {"member": "Sn(OH)4", "PBE0-D3(BJ)": 1.945}]}]}